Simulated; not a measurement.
{"formula": "CaFeV(P2O7)2", "space_group": "P1", "property": "band gap and magnetic moments under pressure", "method": {"name": "r²SCAN+U (U = 2.5 eV on Fe and 1 eV on V), from cells of slightly less and more volume with the shape and atoms relaxed, at 0 K", "program": "dft", "known_error": "In our tests of r²SCAN on nine mostly stiff crystals without moments, the gap's dE/d ln V was on average 1.0 eV from the measured one and its dE/dP 7 meV per GPa, though a soft crystal's error per GPa can be many times that, and those tests say nothing of a magnet's slopes."}, "notes": ["The remaining notes are on the crystal's structure and ground state.", "In our tests on oxides, the gap in r²SCAN with a U missed measured ones by 0.5 eV on average, and was about as often too wide as too narrow.", "r²SCAN+U can choose the wrong magnetic order, or give one to a crystal that really has none."], "caution": "The crystal's structure or ground state is in some doubt; see the notes after the results.", "values": {"gap_slope_with_pressure_meV_per_GPa": null, "gap_slope_with_log_volume_eV": null, "least_direct_gap_slope_with_log_volume_eV": null, "log_moment_slope_with_log_volume": null, "hydrostatic_bulk_modulus_GPa": null}, "structure": {"cell": {"a": 4.835, "b": 7.156, "c": 7.981, "alpha": 89.87, "beta": 89.5, "gamma": 72.67}, "sites": [["Ca", "1a", -0.0031, -0.0028, 0.0043], ["Fe", "1a", 0.5705, 0.4806, 0.0793], ["V", "1a", 0.0146, 0.0104, 0.5669], ["P", "1a", 0.0145, 0.6218, 0.836], ["P", "1a", 0.1871, 0.2522, 0.2711], ["P", "1a", 0.4065, 0.2356, 0.763], ["P", "1a", 0.5747, 0.8566, 0.3352], ["O", "1a", 0.0691, 0.2383, 0.4427], ["O", "1a", 0.1821, 0.6465, 0.9945], ["O", "1a", 0.1963, 0.1112, 0.7712], ["O", "1a", 0.2243, 0.4569, 0.7224], ["O", "1a", 0.3692, 0.0272, 0.2138], ["O", "1a", 0.3845, 0.3785, 0.2614], ["O", "1a", 0.4031, 0.8477, 0.4924], ["O", "1a", 0.5446, 0.235, 0.9353], ["O", "1a", 0.6256, 0.1777, 0.6243], ["O", "1a", 0.638, 0.681, 0.2215], ["O", "1a", 0.7466, 0.5644, 0.8777], ["O", "1a", 0.8468, 0.9179, 0.3616], ["O", "1a", 0.9602, 0.2911, 0.1321], ["O", "1a", 0.9462, 0.8155, 0.7438]], "relaxed_in": "r²SCAN+U (U = 2.5 eV on Fe and 1 eV on V)", "starting_structure": "a calculated one from the Materials Project"}, "ground_state": {"method": "r²SCAN+U", "program": "dft", "energy_above_hull_meV_per_atom": 19, "band_gap_eV": 1.31, "magnetic_order": "ferrimagnetic", "kind_of_order_is_decided_in_this_method": false}, "notes_on_the_results": {"notes": ["Under pressure the cell's shape doesn't follow smoothly, so the numbers that follow may be far off, and don't count as results. With 2% less and more volume (steps of 0.02 in ln V), and the shape and atoms relaxed, in the same magnetic order, the pressure changes by +1.42 and −1.32 GPa, which is a bulk modulus of 68.6 GPa. Each 1% of volume changes a by 0.34%, b by 0.11% and c by 0.41%, and the angles too. The r²SCAN+U gap changes by +25 meV when squeezed and by −23 meV when stretched, so dE/d ln V is −1.19 eV and dE/dP is 17.4 meV per GPa. The least direct gap changes by +24 meV when squeezed and by −24 meV when stretched, so its dE/d ln V is −1.20 eV and its dE/dP is 17.5 meV per GPa. The integral of the spin density's size, which is 0.34 μB per atom, changes by −0.03% when squeezed and by +0.03% when stretched, so d ln m/d ln V is 0.01. The net moment doesn't change.", "The remaining notes are on the crystal's structure and ground state.", "The magnetic order is undecided, since the lowest states are too close to rank with confidence."]}, "run_times": {"this_property": ["r²SCAN+U relaxation in a fixed cell, 11 runs (21 atoms, 160 k-points, spin-polarised): from 1.9 min (6 steps) to 7.8 min (8 steps) on 16 vCPUs, summing to 46 min.", "r²SCAN+U single point with band energies, 3 runs (21 atoms, 160 k-points, spin-polarised): from 55 s (bands at 63 k-points) to 99 s (bands at 64 k-points) on 16 vCPUs (Intel Xeon), summing to 3.8 min.", "Together these used 13 vCPU-hours."]}}